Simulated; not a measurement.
{"formula": "Cu2CdMnS4", "space_group": "I-42m", "property": "relaxed structure and formation energy", "method": {"name": "r²SCAN", "program": "dft", "known_error": "On magnetic metals in our tests, it missed measured formation enthalpies by 0.08 eV per atom and volumes by 2% on average. Its competing phases and elements may have used any of our builds. Put on one zero, their energies agreed within 0.13 meV per atom in nine of ten, but about one magnetic run in fifty ended in another state."}, "notes": ["A learned potential took the relaxation's first steps, and DFT finished it. No distortion of lower symmetry was looked for, except any that an order of spins or orbitals brings, so the crystal may be unstable against one.", "The hull is built from a list of measured and predicted phases of these elements, in the same method. Most of those were relaxed by a learned potential and then loosely by DFT, which in a few left the potential's cell as it was.", "In our tests the cohesive energies of 22 transition metals missed by 0.4 eV per atom on average, and a compound carries its elements' errors in proportion.", "The states at the Fermi level are averaged over about 0.1 eV.", "Our list of phases has no other structure of this formula, so none was compared.", "Without a U, r²SCAN can turn an insulating sulfide or selenide with moments into a metal, as r²SCAN did GaV₄S₈ in our tests, though most such metals had no gap in HSE06 either.", "r²SCAN can give a metal moments that are too large, or that the real one lacks, and can choose the wrong order."], "caution": "Some of these results are doubtful; see the notes after them.", "structure": {"cell": {"a": 5.445, "c": 10.659}, "sites": [["Cu", "4d", 0, 0.5, 0.25], ["Cd", "2a", 0, 0, 0], ["Mn", "2b", 0, 0, 0.5], ["S", "8i", 0.2304, 0.2304, 0.3634]], "relaxed_in": "r²SCAN", "before_relaxation": {"source": "a calculated one from the Alexandria database", "space_group": "I-42m", "cell": {"a": 5.446, "c": 10.71}, "sites": [["Cu", "4d", 0, 0.5, 0.25], ["Cd", "2a", 0, 0, 0], ["Mn", "2b", 0, 0, 0.5], ["S", "8i", 0.2247, 0.2247, 0.3652]]}}, "values": {"formation_energy_eV_per_atom": -0.592, "energy_above_hull_meV_per_atom": 38, "cohesive_energy_eV_per_atom": 3.58, "band_gap_eV": 0.0, "states_at_fermi_level_per_eV_per_atom": 0.36, "unenhanced_sommerfeld_coefficient_mJ_per_K2_per_mol_of_atoms": 0.85, "density_g_per_cm3": 4.44, "volume_Å3_per_atom": 19.75, "magnetic_order": "ferrimagnetic", "kind_of_order_is_decided_in_this_method": true, "net_moment_μB_per_formula_unit": 3.0, "dimensions_of_bonding": 3, "is_polar": false, "nearest_neighbours_Å": {"Cu–S": 2.28, "Mn–S": 2.3, "Cd–S": 2.54}, "neighbours": {"Cu": "4 S at 2.28 Å [CuS₄ tetrahedron, angles 106 to 116°]", "Cd": "4 S at 2.54 Å [CdS₄ tetrahedron]", "Mn": "4 S at 2.30 Å [MnS₄ tetrahedron, angles 101 to 114°]", "S": "2 Cu at 2.28 Å, 1 Mn at 2.30 Å and 1 Cd at 2.54 Å"}, "shortest_distances_of_other_pairs_Å": {"Cu–Cd": 3.81, "Cu–Mn": 3.81, "Cu–Cu": 3.85, "Cd–Mn": 3.85}, "lowest_mixture_of_other_formulas": [{"formula": "CuMn2S4", "space_group": "Fd-3m", "share_of_atoms": 0.438, "formation_energy_eV_per_atom": -0.788, "structure_is_by_analogy": true}, {"formula": "Cu3S2", "space_group": "P-42_1m", "share_of_atoms": 0.312, "formation_energy_eV_per_atom": -0.267, "structure_is_by_analogy": true}, {"formula": "CdS", "space_group": "P6_3mc", "share_of_atoms": 0.25, "formation_energy_eV_per_atom": -0.81, "structure_is_from": "the Materials Project"}], "energy_above_that_mixture_meV_per_atom": 38}, "notes_on_the_results": {"notes": ["Through its 4 S, Cu shares corners with 4 Cu (Cu–S–Cu 115°), 4 Cd and 4 Mn. Through its 4 S, Cd shares corners with 8 Cu and 4 Mn. Through its 4 S, Mn shares corners with 8 Cu and 4 Cd.", "The formation energy is relative to fcc Cu, hcp Cd, antiferromagnetic δ-Mn (lower in r²SCAN than its usual form) and orthorhombic S₈.", "The Mn ions lie on a symmetry axis and, by a rough count from the net moment, may have their d level partly filled. Uniform strains that split it led to no clearly lower state, but no run started from a Jahn–Teller distortion that alternates from ion to ion. So r²SCAN could have missed a gap that needs such a distortion, or an order of the orbitals or charges."]}, "run_times": {"relaxation_and_ground_state": ["The learned potential PET-OMat, first guess at the structure, which DFT may not use (8 atoms): 6 s on 4 vCPUs (AMD EPYC).", "r²SCAN single point, 10 runs (spin-polarised): from 6 s (8 atoms, 75 k-points, light settings) to 65 s (16 atoms, 100 k-points, light settings) on 4 vCPUs (Intel Xeon), summing to 3.8 min.", "r²SCAN single point, 4 runs (spin-polarised): from 19 s (16 atoms, 128 k-points, light settings) to 83 s (32 atoms, 128 k-points, light settings) on 16 vCPUs (Intel Xeon), summing to 2.7 min.", "r²SCAN relaxation, 3 runs (spin-polarised): from 10 s (8 atoms, 245 k-points, 5 steps) to 59 s (16 atoms, 128 k-points, 6 steps) on 16 vCPUs (Intel Xeon), summing to 86 s.", "r²SCAN single point with band energies (8 atoms, 600 k-points, bands at 153 k-points, spin-polarised): 18 s on 16 vCPUs (Intel Xeon).", "r²SCAN single point with band energies (8 atoms, 600 k-points, bands at 10 k-points, spin-polarised): 27 s on 4 vCPUs (Intel Xeon).", "Together these used 88 vCPU-minutes."]}}